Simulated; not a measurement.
{"subject": "Diffusion of one Ge adatom on Al(100)", "series": ["Adatoms on Al(100), in which the adatom changes", "Ge adatoms on metals' fcc (100) faces, in which the substrate's metal changes"], "substrate": "The cell has Al₈₀ and one adatom, in 11.28 × 11.28 Å at 90°, and is 23.5 Å high. It was cut from the fcc crystal (a = 3.990 Å in r²SCAN+rVV10), with close-packed rows along x, and its lowest 32 atoms are held. The clean slab was relaxed in each semilocal method, also from one random shake, which found nothing lower by over 0.02 eV. No other reconstruction was tried, whatever the real face does.", "method": {"r²SCAN+rVV10": "Plane-wave PAW in the DFT code, with a cutoff of 450 eV (the middle of a smooth one), 3 × 3 k-points centred on Γ, Gaussian smearing of 0.15 eV extrapolated to zero, and a dipole correction. Sites and saddles were run without spin, unless a test of each found a lower magnetic state. Each site and saddle is converged to 0.03 eV/Å on DFT's own forces, and each saddle's DFT curvature along its path is negative or nearly zero, unless a doubt says otherwise. Forces had an SCF tolerance of 1e-6 eV an atom, which is looser than the default. Each energy had the default, and the program's search for lower electronic states.", "PBEsol": "Converged in the same way at its own lattice constant (+0.6%), with a cutoff of 420 eV. Its points began at r²SCAN+rVV10's, and it had no search of its own for other sites or paths.", "RPBE": "Converged in the same way at its own lattice constant (+1.9%), with a cutoff of 420 eV. r²SCAN+rVV10's points didn't give its barriers, so it had a search of its own, from those paths.", "search": "The learned potential PET-MAD-S v1.6.0, corrected to this case's 14 r²SCAN+rVV10 points, proposed the structures. From 4 unlike places it found 1 site and traced 1 path between sites, and 2 exchanges with one surface atom, of which DFT followed the lowest if it came within about 0.6 eV of the hops. Every energy here is DFT's, but which sites a saddle joins, and the stability of each point in other directions, rest on that corrected potential.", "left_out": "The energies have no zero-point or thermal part, and no spin–orbit coupling. The cell is neutral, and the surface has no defects but those named."}, "known_errors": ["Against 87 measured barriers on flat faces, mostly of metals, r²SCAN+rVV10's median error is 26% (0.08 eV), more often too high than too low, which misses our mark of 20%. Between cases that share an adatom or a substrate and differ by over 0.1 eV, it has the right order in 169 of 186 pairs, with a mean error of 47% of the mean difference. The measurements have errors too, and those of different laboratories sometimes differ severalfold. On the 67 that all three have, the median errors are 25% in r²SCAN+rVV10, 26% in PBEsol and 19% in RPBE.", "Against 26 measured adsorption energies of metal atoms, nearly all on metals, r²SCAN+rVV10's median error is 26% (0.53 eV; always guessing the measured median gives 15%), and it binds too strongly in 21. That misses our mark of 10%.", "A harder search from other starts, begun on another potential, was made for 24 random cases of this sort. It changed none of 31 barriers by over 0.03 eV, and 2 more had a value in only one of the searches. Rearranged structures are only met by chance, and it met one over 0.1 eV below the usual search's lowest in 1 of those cases. In one its lowest site was 1.6 eV (20%) higher.", "In 15 random cases on flat metals, two more layers with a finer k-mesh and more vacuum changed barriers by a mean of 0.01 eV (2% of their mean size) and at most 0.03 eV, and adsorption energies by a mean of 0.04 eV (1% or less of their mean size) and at most 0.14 eV. In 1 case the larger cell gave no barrier. In one more the two cells' lowest sites were unlike structures, 2.8 eV apart.", "In 11 random cases on flat metals, a wider cell changed barriers by a mean of 0.01 eV (3% of their mean size) and at most 0.07 eV, and adsorption energies by a mean of 0.04 eV (1% of their mean size) and at most 0.11 eV. In one more the two cells' lowest sites were unlike structures, 1.1 eV apart."], "meanings": "An adsorption energy is from the clean slab and the free atom, and is negative where the atom binds. A barrier for hopping is the highest saddle on the lowest route that was found from the adatom's lowest site to a copy of it, less that site's energy. A structure counts as rearranged, and not as a site, if an atom of the slab has left its place, or if the adatom lies over 2 Å below where it would touch the slab from above (by covalent radii). In an exchange the adatom takes a surface atom's place, and that atom becomes the adatom. Its barrier also counts from the lowest site.", "energies_eV": {"barrier for hopping, in the easiest direction": {"r²SCAN+rVV10": 0.87, "PBEsol": 0.79, "RPBE": 0.725}, "barrier for exchange with a surface atom": {"r²SCAN+rVV10": 0.835, "PBEsol": 0.621}, "adsorption energy": {"r²SCAN+rVV10": -4.345, "PBEsol": -4.488, "RPBE": -3.775}}, "agreement_between_methods": ["The barrier for hopping spans 0.145 eV among these 3 methods, or 18% of their mean size.", "The adsorption energy spans 0.713 eV among these 3 methods, or 17% of their mean size.", "Of the easiest hop and exchange, exchange is lower in r²SCAN+rVV10 and PBEsol.", "They agree on the sign of each energy that more than one of them gives."], "rates_per_second": {"about": "At 25, 100, 250 and 400 °C, for crossing one copy of that saddle from the site that its barrier counts from, by transition-state theory with no tunnelling or recrossing. Every method takes r²SCAN+rVV10's prefactors, which treat the adatom alone, on a held slab, as a quantum harmonic oscillator. The prefactors haven't been checked against measurements, and an error of 0.1 eV in a barrier changes a rate 49-fold at 25 °C and 5.6-fold at 400 °C.", "hopping, in the easiest direction": {"prefactor": "2.9e12, 2.9e12, 2.9e12, 2.9e12 (from vibrations of 3.5, 3.5 and 4.6 THz at the site, and 3.6 and 5.3 THz across the saddle)", "r²SCAN+rVV10": "5.8e-3, 5.2e0, 1.2e4, 9.0e5", "PBEsol": "1.3e-1, 6.3e1, 7.2e4, 3.6e6", "RPBE": "1.6e0, 4.8e2, 3.0e5, 1.1e7", "fastest_over_slowest": "2.8e2, 91, 25, 12"}, "exchange with a surface atom": {"prefactor": "2.9e12, 2.9e12, 2.9e12, 2.9e12 (assumed to be that for hopping in the easiest direction, so these rates may be tenfold off or more)", "r²SCAN+rVV10": "2.3e-2, 1.6e1, 2.7e4, 1.6e6", "PBEsol": "9.4e1, 1.2e4, 3.1e6, 6.6e7", "fastest_over_slowest": "4.1e3, 7.8e2, 1.2e2, 40"}}, "routes_in_r²SCAN+rVV10": {"barrier for hopping, in the easiest direction": "Routes of this height span the whole plane. On the corrected potential one of them has 1 move, of 2.8 Å, and advances by (0.0, -2.8) Å.", "barrier for exchange with a surface atom": "On the corrected potential the Al atom that is pushed out ends 3.8 Å from where the adatom was."}, "sites_and_saddles_in_r²SCAN+rVV10": {"lowest site": {"place": "a fourfold hollow", "nearest_neighbours_A": "4 Al at 2.63", "height_over_the_clean_slab's_outermost_atom_A": 1.7, "most_displaced_atom_of_the_slab": "Al, by 0.05 Å", "adatom's_Hirshfeld_moment_muB": 0.0, "change_in_the_work_function_eV": 0.15, "atoms_around_the_adatom_A": "Ge 0.00 0.00 0.00; Al -1.44 -1.44 -1.67; Al -1.44 1.44 -1.67; Al 1.44 1.44 -1.67; Al 1.44 -1.43 -1.67; Al 0.00 0.00 -3.74"}, "saddle of the hop": {"energy_over_the_lowest_site_eV": 0.87, "place": "a bridge", "nearest_neighbours_A": "2 Al at 2.49", "height_over_the_clean_slab's_outermost_atom_A": 1.91, "most_displaced_atom_of_the_slab": "Al, by 0.12 Å", "adatom's_Hirshfeld_moment_muB": 0.0, "change_in_the_work_function_eV": 0.14, "adatom's_rough_share_of_the_motion_along_the_path": 0.91, "atoms_around_the_adatom_A": "Ge 0.00 0.00 0.00; Al 1.50 0.00 -1.99; Al -1.49 0.00 -2.00; Al -1.39 -2.81 -1.86; Al 1.39 -2.81 -1.86; Al 1.39 2.82 -1.86; Al -1.39 2.82 -1.86"}, "saddle of the exchange": {"energy_over_the_lowest_site_eV": 0.835, "nearest_neighbours_A": "1 Al at 2.53, 2 Al at 2.55, 1 Al at 2.70, 1 Al at 3.03", "height_over_the_clean_slab's_outermost_atom_A": 0.18, "most_displaced_atom_of_the_slab": "Al, by 2.10 Å, with its neighbours 1 Ge at 2.53, 2 Al at 2.57, 1 Al at 2.67 Å", "adatom's_Hirshfeld_moment_muB": 0.0, "change_in_the_work_function_eV": -0.12, "adatom's_rough_share_of_the_motion_along_the_path": 0.61, "atoms_around_the_adatom_A": "Ge 0.00 0.00 0.00; Al -1.63 -1.63 1.02; Al 2.51 -0.44 -0.18; Al -0.44 2.51 -0.18; Al 1.03 1.03 -2.27; Al 1.02 -1.84 -2.19; Al -1.84 1.02 -2.19; Al -1.81 -1.81 -2.06; Al 2.43 2.43 -0.20; Al -0.26 -3.47 -0.15; Al -3.47 -0.25 -0.15; Al 2.47 -3.25 -0.18; Al -3.25 2.47 -0.18"}, "end of the exchange": {"nearest_neighbours_A": "1 Al at 2.57, 1 Al at 2.64, 1 Al at 2.65, 1 Al at 2.74, 2 Al at 2.87, 1 Al at 2.95", "height_over_the_clean_slab's_outermost_atom_A": 0.0, "most_displaced_atom_of_the_slab": "Al, by 2.33 Å, with its neighbours 1 Ge at 2.57, 2 Al at 2.62, 1 Al at 2.68 Å", "place": "in the place of the atom that it pushed out", "adatom's_Hirshfeld_moment_muB": 0.0, "change_in_the_work_function_eV": -0.09, "atoms_around_the_adatom_A": "Ge 0.00 0.00 0.00; Al -1.51 -1.51 1.43; Al -0.21 2.64 -0.01; Al 2.64 -0.21 -0.01; Al 1.24 1.23 -2.11; Al -1.64 1.21 -2.03; Al 1.21 -1.64 -2.03; Al -1.61 -1.61 -1.87; Al -3.23 -0.09 0.05; Al -0.09 -3.24 0.05; Al 2.62 2.62 -0.02; Al -3.03 2.65 0.00; Al 2.65 -3.03 0.00; Al -0.21 -0.22 -4.03"}}, "in_the_other_searches": {"RPBE": {"lowest site": {"place": "a fourfold hollow", "nearest_neighbours_A": "4 Al at 2.69", "size_of_the_adatom's_moment_muB": 0.0}, "saddle of the easiest hop": {"place": "a bridge", "nearest_neighbours_A": "2 Al at 2.54", "size_of_the_adatom's_moment_muB": 0.0}}}, "clean_surface": {"work_function_eV": {"r²SCAN+rVV10": 4.42, "PBEsol": 4.35, "RPBE": 4.24}}, "free_atom": {"moment_muB": {"r²SCAN+rVV10": 2.0, "PBEsol": 2.0, "RPBE": 2.0}}, "run_times": ["r²SCAN+rVV10 relaxation of a bulk metal in the DFT code (1 atoms): 7 s on 8 vCPUs (AMD EPYC).", "r²SCAN+rVV10 relaxation of a clean slab (80 atoms): 103 s on 16 vCPUs (AMD EPYC).", "search for sites and paths on the learned potential PET-MAD-S v1.6.0 (81 atoms): 168 s on 8 vCPUs (AMD EPYC).", "r²SCAN+rVV10 single points that steer the search in the DFT code, 2 runs (81 atoms): 12 to 14 s each on one H100.", "search for sites and paths on the learned potential PET-MAD-S v1.6.0, corrected to the DFT points so far, 4 runs (81 atoms): 167 to 285 s each on 8 vCPUs (AMD EPYC).", "r²SCAN+rVV10 points that settle a minimum, and its search for lower states, in the DFT code, 2 runs (81 atoms): 31 to 36 s each on one H100.", "r²SCAN+rVV10 points that settle a saddle, and its search for lower states, in the DFT code, 2 runs (81 atoms): 27 to 29 s each on one H100.", "r²SCAN+rVV10 single point of a clean slab, with the search for lower states, in the DFT code (80 atoms): 111 s on 16 vCPUs (AMD EPYC).", "r²SCAN+rVV10 states of a free atom in the DFT code (1 atoms): 199 s on 8 vCPUs (Intel Xeon).", "r²SCAN+rVV10 single points for the adatom's vibrations in the DFT code, 2 runs (81 atoms): 20 to 24 s each on one H100.", "PBEsol relaxation of a bulk metal in the DFT code (1 atoms): 5 s on 8 vCPUs (AMD EPYC).", "PBEsol relaxation of a clean slab, 2 runs (80 atoms): 9 to 56 s each on 16 vCPUs (AMD EPYC).", "PBEsol single point of a clean slab, with the search for lower states, in the DFT code (80 atoms): 77 s on 16 vCPUs (AMD EPYC).", "PBEsol states of a free atom in the DFT code (1 atoms): 44 s on 8 vCPUs (Intel Xeon).", "PBEsol points that settle a minimum, and its search for lower states, in the DFT code (81 atoms): 29 s on one H100.", "PBEsol points that settle a saddle, and its search for lower states, in the DFT code, 2 runs (81 atoms): 28 to 35 s each on one H100.", "RPBE relaxation of a bulk metal in the DFT code (1 atoms): 6 s on 8 vCPUs (AMD EPYC).", "RPBE relaxation of a clean slab, 2 runs (80 atoms): 12 to 65 s each on 16 vCPUs (AMD EPYC).", "RPBE single point of a clean slab, with the search for lower states, in the DFT code (80 atoms): 87 s on 16 vCPUs (AMD EPYC).", "RPBE states of a free atom in the DFT code (1 atoms): 73 s on 8 vCPUs (AMD EPYC 9755).", "RPBE points that settle a minimum, and its search for lower states, in the DFT code (81 atoms): 22 s on one H100.", "RPBE points that settle a saddle, and its search for lower states, in the DFT code, 2 runs (81 atoms): 22 to 41 s each on one H100.", "RPBE single points that steer the search in the DFT code (81 atoms): 9 s on one H100."]}